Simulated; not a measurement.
{"formula": "YZn2Al3", "space_group": "C2/m", "property": "orbital make-up of the electronic states", "method": {"name": "r²SCAN, with Löwdin's projections of the states", "program": "our DFT code", "known_error": "In our tests on 61 crystals, our DFT code and VASP agreed within 0.05 eV on a centre and 1 point on a share nine times in ten, but another choice of orbitals often changes a share by 10 to 60% of itself, and typically moves a centre by 0.1 eV, or by 0.3 for an early metal's d and 0.7 for a metal's p."}, "notes": ["Our DFT code projects the states on free atoms' orbitals, made orthogonal by Löwdin's method, and our own script averages over energy, so counts and shares are approximate.", "A shell's centre is the mean energy of the middle 80% of its filled states, over all its element's atoms, and its marks are the means around their 10% and 90% points. Its count includes its share of the bonds, so a formally empty shell has one too.", "In our tests against measurement (in arXiv:1505.05245 and arXiv:2007.11150), r²SCAN put the d states of Zn and Cd 1.6 to 3.2 eV too high.", "Energies are from the Fermi level, and states are counted down to −17 eV. A shell may have gaps between its marks, so its centre is a mean and needn't be a level. Weight in a distant band can pull a mark far out, and the centre too.", "Densities of states are of both spins, and are converged to about 5%, except beside narrow peaks and in dips. Those at the Fermi level are averaged over about 0.1 eV, so beside a steep edge they take in its tail.", "The rest of the states lies in shells that aren't named, such as most elements' outer s, or in no orbital, as between the atoms. Most metals' empty p shells aren't projected on, so their neighbours' counts and shares take in part of that weight.", "The d shell of Y is wide enough to take in part of the neighbours' states, so its weight in the filled states and at the Fermi level can be too high."], "values": {"filled_shells": {"Y 4d": {"electrons_per_atom": 2.6, "centre_eV": -2.31, "lower_mark_eV": -6.2, "upper_mark_eV": -0.3}, "Zn 3d": {"electrons_per_atom": 9.9, "centre_eV": -7.83, "lower_mark_eV": -8.1, "upper_mark_eV": -7.5}, "Al 3p": {"electrons_per_atom": 2.5, "centre_eV": -3.7, "lower_mark_eV": -8.0, "upper_mark_eV": -0.9}}, "states_at_the_fermi_level_per_eV_per_atom": 0.34, "mean_states_per_eV_per_atom_in_ranges_from_the_fermi_level": {"−1.5 to 0 eV": 0.37, "−0.3 to 0 eV": 0.38, "0 to 0.3 eV": 0.31, "0 to 1.5 eV": 0.39}, "shares_at_the_fermi_level_percent": {"Al 3p": 35, "Y 4d": 35, "Zn 3d": 1, "the rest": 29}, "states_at_the_fermi_level_per_eV_per_atom_of_its_element": {"Y 4d": 0.71, "Zn 3d": 0.012, "Al 3p": 0.24}}, "structure": {"cell": {"a": 15.465, "b": 4.313, "c": 6.693, "beta": 106.52}, "sites": [["Y", "4i", 0.117, 0, 0.1861], ["Zn", "4i", 0.236, 0, 0.6611], ["Zn", "4i", 0.4763, 0, 0.162], ["Al", "4i", 0.0674, 0, 0.6856], ["Al", "4i", 0.3035, 0, 0.0761], ["Al", "4i", 0.3756, 0, 0.4933]], "relaxed_in": "r²SCAN", "starting_structure": "a calculated one from the Alexandria database"}, "ground_state": {"method": "r²SCAN", "program": "our DFT code", "energy_above_hull_meV_per_atom": 110, "magnetic_order": "none"}, "notes_on_the_results": {"notes": ["Within 1.5 eV of the Fermi level the density of states, per eV and atom and averaged over about 0.1 eV, is highest (0.53) at +1.00 eV. Within 1.5 eV of the Fermi level it is lowest (0.29) at +0.50 eV."]}, "run_times": {"this_property": ["Our DFT code, r²SCAN single point with density of states (12 atoms, 486 k-points, 2,560-point k-mesh for the density of states): 56 s on 16 vCPUs (AMD EPYC)."]}}